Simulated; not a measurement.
{"formula": "Na2MnTiF8", "space_group": "Cmmm", "property": "refractive index and optical absorption", "method": {"name": "r²SCAN+U by independent particles, moved to HSE06's gap, without excitons, local fields, phonons or spin–orbit coupling", "program": "dft", "known_error": "We have no test on magnets, and in our tests on 54 other crystals with direct gaps over 1.2 eV, it missed the refractive index measured below the gap by 3% on average."}, "notes": ["In a magnet one shift for all transitions is crude, and those within an ion's own shell, which colour many such crystals, are missing.", "The onsets share the error of HSE06's gap. In our tests on 44 magnetic insulators of 3d metals, HSE06 missed the measured gap, mostly an edge of absorption, by 0.7 eV on average, and was usually too wide.", "Coordinates of k are in the reciprocal axes of the conventional cell.", "The remaining notes are on the crystal's structure and ground state.", "In our tests on five chlorides and bromides, the gap in r²SCAN with a U was up to 1.5 eV too narrow. We have tested no fluoride, whose gap may be several eV too narrow.", "r²SCAN+U can choose the wrong magnetic order, or give one to a crystal that really has none."], "caution": "The crystal's structure or ground state is in some doubt; see the notes after the results.", "values": {"refractive_index_at_long_wavelengths": 1.51, "electronic_permittivity": 2.27, "refractive_index_at_589_nm": 1.55, "refractive_index_at_589_nm_by_polarisation": {"along a": 1.51, "along b": 1.47, "along c": 1.66}, "birefringence_at_long_wavelengths": 0.112, "birefringence_at_589_nm": 0.189, "abbe_number": 8.7, "onset_of_direct_absorption_at_1_per_μm_eV": 2.88, "onset_above_band_gap_eV": 0.01, "onset_of_direct_absorption_at_10_per_μm_eV": 2.91, "direct_absorption_at_589_nm_per_μm": 0, "efficiency_of_an_ideal_solar_cell_0.5_μm_thick_by_direct_absorption_percent": 4.3}, "structure": {"cell": {"a": 6.836, "b": 7.137, "c": 6.644}, "sites": [["Na", "4k", 0, 0, 0.2464], ["Mn", "2b", 0.5, 0, 0], ["Ti", "2c", 0.5, 0, 0.5], ["F", "4g", 0.2164, 0, 0], ["F", "4h", 0.2277, 0, 0.5], ["F", "8n", 0, 0.3216, 0.2896]], "relaxed_in": "r²SCAN+U (U = 1.7 eV on Mn and 1.4 eV on Ti)", "starting_structure": "a calculated one from the Alexandria database"}, "ground_state": {"method": "r²SCAN+U", "program": "dft", "energy_above_hull_meV_per_atom": 54, "magnetic_order": "ferromagnetic", "kind_of_order_is_decided_in_this_method": false}, "notes_on_the_results": {"notes": ["Every transition is moved up by 1.14 eV, which makes the least direct gap 2.88 eV, as in HSE06. That is also its band gap, to within 0.02 eV.", "The transition across r²SCAN+U's least direct gap, at a point near k = (0.45, 0, 0.5), is weak: its Kane energy 2|p|²/m is 0.23 eV, as a mean over polarisations (0.00 along a, 0.00 along b and 0.70 along c). No transition at that point up to 3.0 eV higher has a mean Kane energy of 1 eV. But absorption is strong just above that gap, so the transition across the least direct gap doesn't describe the edge.", "Some polarisation reaches 1 per μm at 2.88 eV, and each has done so by 4.88 eV. But they don't all reach it at once until 6.24 eV. By axis, it is first reached at 4.87 eV along a, 4.60 eV along b and 2.88 eV along c.", "Up to 10 eV, the mean ε₂, smoothed by 0.1 eV, has peaks of 1.2 at 3.0 eV, 0.31 at 6.4 eV, 3.0 at 7.4 eV and 1.1 at 8.6 eV.", "Sunlight (AM1.5G) offers 2.6 mA/cm² above the band gap of 2.87 eV, of which a film 500 nm thick on a mirror, with no reflection at its front, absorbs 1.8. With only the radiative loss of a perfect absorber with that gap, a film's efficiency would be 4.3%.", "The remaining notes are on the crystal's structure and ground state.", "The magnetic order is undecided, since the lowest states are too close to rank with confidence.", "The gap depends on the order: in r²SCAN+U and on the same k-points, another state, with opposed spins and no net moment, has a gap that is 0.18 eV wider."]}, "run_times": {"this_property": ["HSE06 single point with band energies (12 atoms, 54 k-points, bands at 7 k-points, spin-polarised): 15 s on 16 vCPUs (AMD EPYC).", "r²SCAN+U single point with independent-particle optics (12 atoms, 256 k-points, 99 bands, k·p interpolation between the k-points, spin-polarised): 2.9 min on 4 vCPUs (Intel Xeon).", "r²SCAN+U single point with independent-particle optics (12 atoms, 256 k-points, 1 k-point for the optics, 28 empty bands, spin-polarised): 2.0 min on 4 vCPUs (Intel Xeon).", "Together these used 24 vCPU-minutes."]}}